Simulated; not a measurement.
{"formula": "SrCaB5O9Cl·H2O", "space_group": "P1", "property": "electronic permittivity and Born charges", "method": {"name": "HSE06 perturbation theory, with the ions held, on the structure from r²SCAN", "program": "dft", "known_error": "In our tests of HSE06 on 19 crystals without moments, the electronic permittivity was typically 2% from the measured one, and at worst 35% too low, but no tested crystal was molecular or hydrogen-bonded."}, "notes": ["The indices and the reflectance, at normal incidence, hold well below the gap and above the vibrations, and the polarisability is by Clausius and Mossotti's relation. A single permittivity is a mean over directions, and the single index and the reflectance follow from the mean electronic permittivity. The principal indices are listed lowest first, and the birefringence is their spread.", "Tensors have x along a and y in the plane of a and b, and a Born tensor is that of the atom at its site's listed position, with a row for each direction of the field. An element's sites are numbered in the structure's order.", "The structure's stability wasn't tested in HSE06.", "The remaining notes are on the crystal's structure and ground state.", "The gap in r²SCAN is typically 20 to 30% too narrow, by our tests."], "caution": "The crystal's structure or ground state is in some doubt; see the notes after the results.", "values": {"electronic_permittivity": 2.7, "refractive_index": 1.64, "principal_refractive_indices": [1.633, 1.635, 1.664], "birefringence": 0.032, "reflectance_below_the_gap": 0.059, "electronic_polarisability_Å3_per_formula_unit": 18.0, "electronic_permittivity_tensor": [[2.76, -0.03, 0.01], [-0.03, 2.68, 0], [0.01, 0, 2.67]], "born_charges_e": [{"site": "Sr", "mean": 2.56, "tensor": [[2.82, 0, 0.07], [-0.04, 2.28, -0.05], [0.06, -0.08, 2.59]]}, {"site": "Ca", "mean": 2.44, "tensor": [[2.54, 0, 0.11], [-0.02, 2.5, 0.04], [0.05, -0.01, 2.28]]}, {"site": "H1", "mean": 0.57, "tensor": [[0.94, -0.04, 0.09], [0.02, 0.4, -0.01], [0.13, -0.02, 0.39]]}, {"site": "H2", "mean": 0.61, "tensor": [[0.4, -0.14, -0.1], [-0.12, 0.91, 0.26], [-0.09, 0.27, 0.51]]}, {"site": "B1", "mean": 2.54, "tensor": [[2.46, 0.31, 0.04], [0.14, 2.44, 0.03], [-0.23, 0.04, 2.71]]}, {"site": "B2", "mean": 2.16, "tensor": [[2.5, -0.13, -0.15], [-0.24, 2.85, -0.25], [-0.21, -0.33, 1.12]]}, {"site": "B3", "mean": 2.5, "tensor": [[2.61, -0.15, 0.17], [0.23, 2.51, -0.15], [0.13, -0.08, 2.37]]}, {"site": "B4", "mean": 2.19, "tensor": [[2.39, -0.43, 0.05], [-0.52, 1.32, -0.11], [0.2, -0.02, 2.86]]}, {"site": "B5", "mean": 2.36, "tensor": [[2.37, -0.18, -0.34], [-0.15, 2.27, 0.12], [-0.15, 0.11, 2.44]]}, {"site": "O1", "mean": -1.17, "tensor": [[-1.21, 0.09, 0.01], [0.03, -1.21, -0.07], [0, -0.03, -1.1]]}, {"site": "O2", "mean": -1.76, "tensor": [[-2.25, -0.13, 0.2], [-0.08, -1.48, 0.12], [0.3, 0.14, -1.55]]}, {"site": "O3", "mean": -1.66, "tensor": [[-2.08, 0.39, 0.16], [0.42, -1.95, -0.05], [0.2, -0.13, -0.96]]}, {"site": "O4", "mean": -1.78, "tensor": [[-2.27, -0.15, -0.44], [-0.24, -1.52, -0.29], [-0.4, -0.25, -1.54]]}, {"site": "O5", "mean": -1.76, "tensor": [[-1.92, 0.3, -0.27], [0.29, -1.35, 0.2], [-0.35, 0.08, -2.01]]}, {"site": "O6", "mean": -1.7, "tensor": [[-1.66, -0.25, 0], [-0.23, -2.34, 0.3], [0.09, 0.38, -1.09]]}, {"site": "O7", "mean": -1.73, "tensor": [[-1.42, -0.05, 0.04], [-0.11, -2.7, 0.35], [0.04, 0.44, -1.06]]}, {"site": "O8", "mean": -1.77, "tensor": [[-1.43, -0.06, 0.16], [-0.04, -1.01, 0.2], [0.08, 0.07, -2.87]]}, {"site": "O9", "mean": -1.72, "tensor": [[-2.01, 0.42, 0.05], [0.42, -1.65, -0.19], [0.04, -0.2, -1.52]]}, {"site": "O10", "mean": -1.72, "tensor": [[-1.65, 0.13, 0.25], [0.13, -1.09, -0.37], [0.19, -0.31, -2.42]]}, {"site": "Cl", "mean": -1.15, "tensor": [[-1.13, 0.07, -0.1], [0.1, -1.16, -0.06], [-0.09, -0.06, -1.17]]}]}, "structure": {"cell": {"a": 6.384, "b": 6.464, "c": 6.621, "alpha": 75.85, "beta": 60.99, "gamma": 60.75}, "sites": [["Sr", "1a", 0.0281, -0.0275, -0.0132], ["Ca", "1a", 0.8871, 0.4576, 0.4484], ["H", "1a", -0.1093, 0.5753, 0.9981], ["H", "1a", 0.1861, 0.4042, 0.9389], ["B", "1a", 0.3522, 0.9789, 0.3301], ["B", "1a", 0.3779, 0.5693, 0.439], ["B", "1a", 0.4911, 0.1296, 0.5397], ["B", "1a", 0.5918, 0.0258, 0.8785], ["B", "1a", 0.9554, 0.8992, 0.4814], ["O", "1a", 0.0365, 0.5427, 0.0333], ["O", "1a", 0.1063, 0.0323, 0.3193], ["O", "1a", 0.1312, 0.6404, 0.4551], ["O", "1a", 0.2855, 0.1394, 0.497], ["O", "1a", 0.3972, 0.109, 0.8036], ["O", "1a", 0.4733, 0.7298, 0.4053], ["O", "1a", 0.5402, 0.3427, 0.4697], ["O", "1a", 0.5494, 0.0113, 0.1018], ["O", "1a", 0.7475, 0.9305, 0.4293], ["O", "1a", 0.8524, 0.9661, 0.7203], ["Cl", "1a", 0.6253, 0.5113, 0.9138]], "relaxed_in": "r²SCAN", "starting_structure": "a calculated one from the Materials Project"}, "ground_state": {"method": "r²SCAN", "program": "dft", "energy_above_hull_meV_per_atom": 0, "magnetic_order": "none"}, "notes_on_the_results": {"notes": ["The remaining notes are on the crystal's structure and ground state.", "The crystal's relaxation moved far from the starting structure."]}, "run_times": {"this_property": ["HSE06 single point (20 atoms, 3×3×3 k-mesh): 18 s on 16 vCPUs (AMD EPYC).", "HSE06 DFPT permittivity and Born charges with their ground state (20 atoms, 3×3×3 k-mesh, further k-points of its own for the field's response): 74 s on 16 vCPUs (AMD EPYC).", "Together these used 25 vCPU-minutes."]}}